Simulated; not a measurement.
{"formula": "TiS2", "space_group": "P6_3/mmc", "property": "shifts of the vibrations at Γ with pressure", "method": {"name": "harmonic modes at Γ, from force constants by displacements in r²SCAN+rVV10, in cells with 1% less and more volume, with the shape and atoms relaxed", "program": "The DFT code, with our own scripts for the modes and their slopes", "known_error": "In our tests on 14 insulators without moments, half of 62 measured slopes, all under 10 cm⁻¹ per GPa, were met within 0.4, and nine in ten within 1.1."}, "notes": ["A Grüneisen parameter is −d ln ν/d ln V, and a slope is that times the frequency over the bulk modulus, both at zero pressure and 0 K.", "A line whose frequency is imaginary or zero is given no shift.", "In our tests, two codes' Grüneisen parameters differed by up to 0.15 for lines above 170 cm⁻¹, and mostly by up to 0.4 for those from 90 to 150, and none under 90 was compared. For a line near 90 cm⁻¹ that pressure softens fast, they were −5.9 and −4.4.", "Polar modes are taken at their transverse frequencies.", "A negative frequency is an imaginary one."], "caution": "Some of these results are doubtful; see the notes after them.", "values": {"highest_mode_slope_cm-1_per_GPa": null, "highest_mode_gruneisen_parameter": null, "least_gruneisen_parameter_of_modes_from_50_cm-1": null, "modes": [{"frequency_cm-1": -24, "symmetry": "E2u", "allowed_in": "neither Raman nor infrared", "gruneisen_parameter": null, "slope_cm-1_per_GPa": null, "kinetic_energy_and_motion": "S 60%, Ti 40%"}, {"frequency_cm-1": 56, "symmetry": "B2u", "allowed_in": "neither Raman nor infrared", "gruneisen_parameter": null, "slope_cm-1_per_GPa": null, "kinetic_energy_and_motion": "S 55%, Ti 45%"}, {"frequency_cm-1": 128, "symmetry": "E2u", "allowed_in": "neither Raman nor infrared", "gruneisen_parameter": null, "slope_cm-1_per_GPa": null, "kinetic_energy_and_motion": "Ti 60%, S 40%; stretches Ti–S"}, {"frequency_cm-1": 135, "symmetry": "E1u", "allowed_in": "infrared", "gruneisen_parameter": null, "slope_cm-1_per_GPa": null, "kinetic_energy_and_motion": "Ti 57%, S 43%; stretches Ti–S"}, {"frequency_cm-1": 247, "symmetry": "E1g", "allowed_in": "Raman", "gruneisen_parameter": null, "slope_cm-1_per_GPa": null, "kinetic_energy_and_motion": "S 100%"}, {"frequency_cm-1": 248, "symmetry": "E2g", "allowed_in": "Raman", "gruneisen_parameter": null, "slope_cm-1_per_GPa": null, "kinetic_energy_and_motion": "S 100%"}, {"frequency_cm-1": 334, "symmetry": "B1g", "allowed_in": "neither Raman nor infrared", "gruneisen_parameter": null, "slope_cm-1_per_GPa": null, "kinetic_energy_and_motion": "S 100%"}, {"frequency_cm-1": 343, "symmetry": "A1g", "allowed_in": "Raman", "gruneisen_parameter": null, "slope_cm-1_per_GPa": null, "kinetic_energy_and_motion": "S 100%"}, {"frequency_cm-1": 377, "symmetry": "A2u", "allowed_in": "infrared", "gruneisen_parameter": null, "slope_cm-1_per_GPa": null, "kinetic_energy_and_motion": "Ti 57%, S 43%; stretches Ti–S"}, {"frequency_cm-1": 404, "symmetry": "B2u", "allowed_in": "neither Raman nor infrared", "gruneisen_parameter": null, "slope_cm-1_per_GPa": null, "kinetic_energy_and_motion": "Ti 55%, S 45%; stretches Ti–S"}], "bulk_modulus_GPa": 24, "percent_change_of_axes_for_1_percent_of_volume": {"a": 0.11, "c": 0.78}}, "measured": ["Measured on TiS2 (P-3m1): bulk modulus 45.9 GPa.", "Measured on TiS2 (P-3m1): bulk modulus 45.9 GPa (by x-ray diffraction under pressure)."], "structure": {"cell": {"a": 3.411, "c": 12.595}, "sites": [["Ti", "2a", 0, 0, 0], ["S", "4f", "1/3", "2/3", 0.1115]], "relaxed_in": "r²SCAN+rVV10", "starting_structure": "a calculated one from the Alexandria database"}, "ground_state": {"method": "r²SCAN+rVV10", "program": "dft", "energy_above_hull_meV_per_atom": 27, "magnetic_order": "none"}, "notes_on_the_results": {"notes": ["An imaginary frequency means that in r²SCAN+rVV10 the crystal would distort along that vibration. Moving the atoms along the vibration at 24i cm⁻¹ would lower the space group to Cmc2_1 or C222_1, or further, depending on how its components are combined.", "No shift counts as a value, since the structure is unstable as calculated.", "Its harmonic spectrum, by frozen waves, has a mode of 34i cm⁻¹ at M, so the crystal may distort at 0 K, and all of this is for the undistorted structure.", "The remaining notes are on the crystal's structure and ground state.", "The crystal lies 27 meV per atom above another structure of this formula, one from the Materials Project in space group P-3m1.", "In r²SCAN+rVV10, a gap as narrow as this crystal's is often half the real one, or less."]}, "run_times": {"this_property": ["r²SCAN+rVV10 relaxation in a fixed cell, 5 runs (6 atoms, 363 k-points): from 7 s (1 step) to 13 s (3 steps) on 4 vCPUs (AMD EPYC), summing to 47 s.", "r²SCAN+rVV10 finite-difference Γ-point phonons with their ground state, 4 runs (6 atoms): from 18 s (363 k-points) to 72 s (1,445 k-points) on 16 vCPUs (Intel Xeon), summing to 3.4 min.", "Together these used 58 vCPU-minutes."]}}